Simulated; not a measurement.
{"formula": "InN", "space_group": "P6_3mc", "property": "phonon-limited carrier mobility", "of": {"carriers": "electrons"}, "method": {"name": "An attempt at the Boltzmann equation with all phonons and electron–phonon matrix elements in PBEsol at the structure given", "program": "ABINIT 10.8.3"}, "caution": "Some of these results are doubtful; see the notes after them.", "structure": {"cell": {"a": 3.548, "c": 5.722}, "sites": [["In", "2b", "1/3", "2/3", 0], ["N", "2b", "1/3", "2/3", 0.3794]], "relaxed_in": "r²SCAN", "starting_structure": "a measured one from the Crystallography Open Database"}, "values": {"drift_mobility_300K_cm2_per_V_s": null}, "measured": ["The measured electronic permittivity is 6.7, a mean over directions, by infrared spectroscopic ellipsometry, on a film (quoted by Wu et al., Physical Review B, 2002).", "The measured electron mobility is 3280 cm²/(V s), in the basal plane, on a film (Wang et al., Applied Physics Express, 2012).", "Defects scatter too, so a real sample's value tends to lie below a perfect crystal's."], "ground_state": {"method": "r²SCAN", "program": "our DFT code", "energy_above_hull_meV_per_atom": 0, "magnetic_order": "none"}, "notes_on_the_results": {"notes": ["No value is given, since we calculate the scattering in PBEsol, in which this crystal's valence and conduction bands overlap or lie under 0.1 eV apart, or else meet once spin–orbit coupling is added.", "The remaining notes are on the crystal's structure and ground state.", "In r²SCAN, a gap as narrow as this crystal's is often half the real one, or less."], "on_the_method": {"known_error": "It leaves out defects, dopants, polarons and two-phonon scattering, and our tests, in which ten mobilities came out 0.7 to 3.2 times those measured, had no run that failed a check, as this one did."}}, "run_times": {"this_property": ["ABINIT, PBEsol search for band valleys with its ground state (4 atoms): 46 s on 32 vCPUs (AMD EPYC)."]}}